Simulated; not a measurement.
{"formula": "SmAg2Si2", "space_group": "I4/mmm", "property": "surface energy and work function", "of": {"face": "(1 0 1)", "terminations": ["Sm, with Ag at 0.97 Å beneath it as cut", "Ag, with Si at 0.56 Å beneath it as cut"]}, "method": {"name": "r²SCAN on a slab", "program": "our DFT code", "known_error": "In our r²SCAN tests, work functions were 0.2 eV too low on average and up to 0.7 (37 faces of 16 crystals), and five elements' mean surface energies within 21% of measurement; compounds' are untested."}, "notes": ["The surface stress is rough: in our test on one face of a metal, it went from 0.8 to 1.9 N/m with the mesh and the thickness.", "The cut breaks 16.6 Sm–Ag (3.39 Å), 16.6 Sm–Si (3.18 Å), 8.3 Ag–Ag (2.96 Å) and 8.3 Ag–Si (2.59 Å) bonds per nm², for the two new faces together.", "The slab's two sides differ, so its energy and stress are their means, and any pair of numbers is in the order of the terminations.", "The slab is bare and stoichiometric. A learned potential (PET-OMat) chose its cut and starting positions, from which r²SCAN relaxed it, with its middle held. A reconstruction may have been missed, and no other thickness was tried.", "The remaining notes are on the crystal's structure and ground state.", "Sm is calculated as trivalent, with its 4f electrons held in the core, so their moment and levels are left out. Its PAW file is pslibrary's, regenerated with an added f projector that was set by agreement with VASP."], "values": {"mean_surface_energy_J_per_m2": 1.43, "work_function_eV": [2.44, 4.57], "mean_tensile_surface_stress_averaged_over_directions_N_per_m": 0.6, "outer_atoms_move_out_from_slab_middle_A": [{"Sm": -0.32}, {"Ag": -0.22}]}, "structure": {"cell": {"a": 4.188, "c": 10.688}, "sites": [["Sm", "2a", 0, 0, 0], ["Ag", "4d", 0, 0.5, 0.25], ["Si", "4e", 0, 0, 0.3923]], "relaxed_in": "r²SCAN", "starting_structure": "a measured one from the Crystallography Open Database", "slab": {"atoms": 20, "thickness_A": 15.6, "surface_cell": {"a": 4.19, "b": 6.11, "gamma": 110.0}}}, "ground_state": {"method": "r²SCAN", "program": "our DFT code", "energy_above_hull_meV_per_atom": 0, "magnetic_order_without_4f_moments": "none"}, "notes_on_the_results": {"notes": ["Another cut of this face gives 1.37 J/m²."]}, "run_times": {"this_property": ["The learned potential PET-OMat, first guess at the structure, which DFT may not use (5 atoms): 11 s on 4 vCPUs (AMD EPYC).", "The learned potential PET-OMat, screening and relaxations of candidate slabs, 3 runs (at most 112 atoms): from 31 s (1 face) to 2.1 min (12 faces) on 16 vCPUs (AMD EPYC), summing to 3.1 min.", "Our DFT code, r²SCAN relaxation in a fixed cell, 5 runs (cell with vacuum): from 17 s (15 atoms, 81 k-points, 4 steps) to 86 s (40 atoms, 30 k-points, 5 steps) on 16 vCPUs (AMD EPYC), summing to 3.9 min.", "Our DFT code, r²SCAN single point, 6 runs: from 19 s (10 atoms, 1,300 k-points) to 89 s (40 atoms, 63 k-points, cell with vacuum) on 16 vCPUs (AMD EPYC), summing to 4.5 min.", "Our DFT code, r²SCAN single point, 4 runs: from 15 s (5 atoms, 13×13×13 k-mesh) to 59 s (5 atoms, 2,340 k-points) on 4 vCPUs (AMD EPYC), summing to 2.8 min.", "Together these used 3.3 vCPU-hours.", "These runs were for 5 cuts of its faces together."]}}